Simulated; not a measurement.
{"formula": "CaLa2Co9", "space_group": "R-3m", "property": "magnetic ground state among collinear orders", "method": {"name": "r²SCAN", "program": "dft", "known_error": "On metals of V to Ni other than oxides and halides in our tests, it told rightly whether a magnet has a net moment or is an antiferromagnet in 82 of 96, made strong magnets' net moments 14% too large on average, and gave moments to 13 of 22 that have no magnetic order. Its competing phases and elements may have used any of our builds. Put on one zero, their energies agreed within 0.13 meV per atom in nine of ten, but about one magnetic run in fifty ended in another state."}, "notes": ["The moments are spins alone, and a site's is that within a sphere whose radius is about 0.4 of its atom's shortest bond.", "A label such as Co1 counts that element's sites, in the structure's order.", "Moments that are too large can reverse the polarisation's sign, as they do in iron.", "r²SCAN puts the magnetic metals Cr, Fe and Co too low in energy beside many of their compounds, so one that has been made can seem unstable, most of all where that element is among its competing phases.", "In our tests r²SCAN made most magnetic metals' net moments too large, a few by over half. A weak moment can be several times too large, and even a large one may not be real."], "caution": "Some of these results are doubtful; see the notes after them.", "values": {"magnetic_order": "ferromagnetic", "kind_of_order_is_decided_in_this_method": true, "net_moment_μB_per_formula_unit": 12.41, "magnetisation_T": 0.78, "site_moments_μB": {"Ca": -0.14, "La": -0.34, "Co1": 1.37, "Co2": 1.96, "Co3": 1.7}, "spin_polarisation_at_fermi_level_percent": -46, "list_of_orders": [{"order": "parallel spins", "energy_meV_per_magnetic_atom": 0}, {"order": "spins opposed in none of the Co2–Co3 pairs at 2.34 Å, none at 2.46 Å and half of the Co1–Co3 pairs at 2.59 Å", "energy_meV_per_magnetic_atom": 22}, {"order": "spins opposed in 1/3 of the Co2–Co3 pairs at 2.34 Å, none at 2.46 Å and none of the Co1–Co3 pairs at 2.59 Å", "energy_meV_per_magnetic_atom": 62}, {"order": "spins opposed in all of the Co2–Co3 pairs at 2.34 Å, none at 2.46 Å and none of the Co1–Co3 pairs at 2.59 Å", "energy_meV_per_magnetic_atom": 166}]}, "structure": {"cell": {"a": 5.132, "c": 24.446}, "sites": [["Ca", "3a", 0, 0, 0], ["La", "6c", 0, 0, 0.1423], ["Co", "3b", 0, 0, 0.5], ["Co", "6c", 0, 0, 0.3273], ["Co", "18h", 0.156, 0.844, 0.4103]], "relaxed_in": "r²SCAN", "starting_structure": "a calculated one from the Alexandria database"}, "ground_state": {"method": "r²SCAN", "program": "dft", "energy_above_hull_meV_per_atom": 109}, "notes_on_the_results": {"notes": ["By their coarse meshes of k-points, the list's energies can be several meV off.", "The polarisation is averaged over about 0.1 eV, and is negative since it favours the minority spin.", "The opposed moments on La are too small to count in the order's name, and over 0.5 μB they would make it ferrimagnetic.", "This is the lowest state found from 18 collinear starts. The list's distances and energies, per Co, are from rougher runs with fewer k-points, on the structure relaxed from parallel spins. With the two compared states relaxed and with the full k-points, the best other state lies 18.1 meV per Co higher. The list leaves out further states, from +99 up."]}}